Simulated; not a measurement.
{"formula": "YNi3AuB", "space_group": "P6/mmm", "property": "Mössbauer parameters", "of": {"nucleus": "197Au"}, "method": {"name": "r²SCAN", "program": "dft", "known_error": "Those of linear gold(I) were 11 to 38% too small, and those of square-planar gold(III) up to 1.9 mm/s off, most of all where the measured one is near zero."}, "notes": ["Spin–orbit coupling is left out, which can move the gradients at and beside Au. In our tests it moved some heavy elements' by next to nothing, and Bi's in Bi₂Se₃ by over half.", "The line was fitted to shifts from −1.47 to +2.45 mm/s, so one outside that range may be further off."], "values": {"sites": {"Au": {"isomer_shift_mm_per_s": null, "quadrupole_splitting_mm_per_s": -2.22, "Vzz_1e21_V_per_m2": -20.9, "asymmetry": 0, "Vzz_axis": "along c"}}}, "structure": {"cell": {"a": 5.115, "c": 7.138}, "sites": [["Y", "1a", 0, 0, 0], ["Y", "1b", 0, 0, 0.5], ["Ni", "6i", 0.5, 0, 0.3103], ["Au", "2c", "1/3", "2/3", 0], ["B", "2d", "1/3", "2/3", 0.5]], "relaxed_in": "r²SCAN", "starting_structure": "a calculated one, made by putting other elements into a structure from the Materials Project or the Crystallography Open Database and relaxing it with the learned potential PET-OMat"}, "ground_state": {"method": "r²SCAN", "program": "dft", "energy_above_hull_meV_per_atom": 0, "magnetic_order": "none"}, "notes_on_the_results": {"notes": ["The parameters are for atoms at rest. Velocities are for the γ ray of 77.3 keV. The splitting has the sign of eQVzz, for the ground level's tabulated quadrupole moment Q of +547 mb (Stone, IAEA, INDC(NDS)-0833, 2021).", "At Au the isomer shift comes out as +4.06 mm/s.", "By Löwdin's projections in the DFT code, Au's d orbitals hold 9.61 electrons, and dxy + dx²−y² − (dxz + dyz)/2 − dz² is +0.02, with z along the axis of Vzz. These counts move charge from anions to cations, so they compare only between sites with like neighbours, and to about 0.03 electron. A positive imbalance makes Vzz more positive, but uneven p orbitals, which aren't counted, often outweigh it.", "The isomer shift is against a source in Pt, from the density at the nucleus by a straight line that is fitted to the measured shifts of 12 sites. It misses those by nearly a fifth of their range, so the shift isn't given as a value."]}, "run_times": {"this_property": ["r²SCAN single point with electric field gradients (12 atoms, 1,323 k-points): 68 s on 4 vCPUs (Intel Xeon).", "r²SCAN single point with electric field gradients on a coarser k-mesh as a check (12 atoms, 700 k-points): 49 s on 4 vCPUs (Intel Xeon).", "r²SCAN single point (12 atoms, 700 k-points): 23 s on 4 vCPUs (AMD EPYC).", "Together these used 9.3 vCPU-minutes."]}}